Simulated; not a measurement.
{"formula": "NiPt3Si4", "space_group": "P2_1/m", "property": "plasma frequency and Fermi velocity", "method": {"name": "r²SCAN", "program": "The DFT code and BoltzTraP2 26.3.1", "known_error": "In our tests on 28 metals, its plasma frequencies missed the measured ones by 13% in the median and were mostly too high, most of all in the magnets Fe and FeSn, at 1.7 and 2.6 times the measured."}, "notes": ["BoltzTraP2 interpolated the bands from 1781 irreducible k-points. The sums over the Fermi surface are at 300 K, without spin–orbit coupling. The plasma frequency is Drude's, unscreened. All electrons are taken to have one mean free path λ, which isn't calculated. Correlations that make electrons heavier are left out."], "values": {"plasma_frequency_eV": 4.37, "rms_fermi_velocity_1e5_m_per_s": 6.47, "resistivity_times_mean_free_path_1e-16_ohm_m2": 17.4, "lowest_plasma_frequency_eV": 3.7, "highest_plasma_frequency_eV": 4.77, "resistivity_times_mean_free_path_along_best_axis_1e-16_ohm_m2": 13.6, "resistivity_times_mean_free_path_along_worst_axis_1e-16_ohm_m2": 24.6}, "structure": {"cell": {"a": 5.475, "b": 3.542, "c": 11.809, "beta": 90.08}, "sites": [["Ni", "2e", 0.002, 0.25, 0.3491], ["Pt", "2e", 0.5013, 0.25, 0.9006], ["Pt", "2e", 0.503, 0.25, 0.4035], ["Pt", "2e", 0.9995, 0.25, 0.841], ["Si", "2e", 0.306, 0.25, 0.7001], ["Si", "2e", 0.3152, 0.25, 0.217], ["Si", "2e", 0.82, 0.25, 0.0419], ["Si", "2e", 0.8422, 0.25, 0.5395]], "relaxed_in": "r²SCAN", "starting_structure": "an ordered model of a disordered alloy, made by putting other elements into a structure from the Materials Project or the Crystallography Open Database and relaxing it with the learned potential PET-OMat"}, "ground_state": {"method": "r²SCAN", "program": "dft", "energy_above_hull_meV_per_atom": 5, "magnetic_order": "none"}, "notes_on_the_results": {"notes": ["The plasma frequency is 4.77 eV along a, 4.58 along b and 3.70 along c, with a root mean square of 4.37.", "The resistivity times λ is 13.6 × 10⁻¹⁶ Ω m² along a, 17.1 along b and 24.6 along c, with a harmonic mean of 17.4."]}, "run_times": {"this_property": ["r²SCAN single point with band energies, 8 runs (16 atoms, 192 k-points): from 12 s (bands at 95 k-points) to 43 s (bands at 891 k-points) on 16 vCPUs, summing to 3.6 min.", "BoltzTraP2, band interpolation and Boltzmann transport, 4 runs (16 atoms, 8 bands): from 8 s (95 irreducible k-points) to 26 s (1,781 irreducible k-points) on 4 vCPUs (AMD EPYC), summing to 56 s.", "Together these used 61 vCPU-minutes."]}}